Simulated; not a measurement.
{"formula": "Nb6CS2", "space_group": "P2_1/c", "property": "orbital make-up of the electronic states", "method": {"name": "r²SCAN, with Löwdin's projections of the states", "program": "our DFT code", "known_error": "In our tests on 61 crystals, our DFT code and VASP agreed within 0.05 eV on a centre and 1 point on a share nine times in ten, but another choice of orbitals often changes a share by 10 to 60% of itself, and typically moves a centre by 0.1 eV, or by 0.3 for an early metal's d and 0.7 for a metal's p."}, "notes": ["Our DFT code projects the states on free atoms' orbitals, made orthogonal by Löwdin's method, and our own script averages over energy, so counts and shares are approximate.", "A shell's centre is the mean energy of the middle 80% of its filled states, over all its element's atoms, and its marks are the means around their 10% and 90% points. Its count includes its share of the bonds, so a formally empty shell has one too.", "Energies are from the Fermi level, and states are counted down to −17 eV. A shell may have gaps between its marks, so its centre is a mean and needn't be a level. Weight in a distant band can pull a mark far out, and the centre too.", "Densities of states are of both spins, and are converged to about 5%, except beside narrow peaks and in dips. Those at the Fermi level are averaged over about 0.1 eV, so beside a steep edge they take in its tail.", "The rest of the states lies in shells that aren't named, such as most elements' outer s, or in no orbital, as between the atoms. Most metals' empty p shells aren't projected on, so their neighbours' counts and shares take in part of that weight."], "structure": {"cell": {"a": 5.585, "b": 6.059, "c": 9.627, "beta": 122.1}, "sites": [["Nb", "4e", 0.0838, 0.034, 0.2495], ["Nb", "4e", 0.2274, 0.685, 0.0707], ["Nb", "4e", 0.3903, 0.1863, 0.0576], ["C", "2a", 0, 0, 0], ["S", "4e", 0.3274, 0.1203, 0.7643]], "relaxed_in": "r²SCAN", "starting_structure": "a calculated one from the Alexandria database"}, "values": {"filled_shells": {"Nb 4d": {"electrons_per_atom": 4.3, "centre_eV": -2.77, "lower_mark_eV": -7.6, "upper_mark_eV": -0.6}, "C 2p": {"electrons_per_atom": 3.2, "centre_eV": -4.54, "lower_mark_eV": -5.6, "upper_mark_eV": -2.4}, "S 3p": {"electrons_per_atom": 4.1, "centre_eV": -6.88, "lower_mark_eV": -7.8, "upper_mark_eV": -4.8}}, "states_at_the_fermi_level_per_eV_per_atom": 0.47, "mean_states_per_eV_per_atom_in_ranges_from_the_fermi_level": {"−1.5 to 0 eV": 0.6, "−0.3 to 0 eV": 0.58, "0 to 0.3 eV": 0.59, "0 to 1.5 eV": 0.71}, "shares_at_the_fermi_level_percent": {"Nb 4d": 87, "S 3p": 3, "C 2p": 3, "the rest": 7}, "states_at_the_fermi_level_per_eV_per_atom_of_its_element": {"Nb 4d": 0.62, "C 2p": 0.11, "S 3p": 0.062}}, "ground_state": {"method": "r²SCAN", "program": "our DFT code", "energy_above_hull_meV_per_atom": 111, "magnetic_order": "none"}, "notes_on_the_results": {"notes": ["Within 1.5 eV of the Fermi level the density of states, per eV and atom and averaged over about 0.1 eV, is highest (0.81) at +1.25 eV. Within 1.5 eV of the Fermi level it is lowest (0.47) at the Fermi level."]}, "run_times": {"this_property": ["Our DFT code, r²SCAN single point with density of states (18 atoms, 210 k-points, 1,056-point k-mesh for the density of states): 66 s on 16 vCPUs (Intel Xeon)."]}}